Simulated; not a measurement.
{"formula": "LaCu5Zn7", "space_group": "Imm2", "property": "plasma frequency and Fermi velocity", "method": {"name": "r²SCAN", "program": "The DFT code and BoltzTraP2 26.3.1", "known_error": "In our tests on 28 metals, its plasma frequencies missed the measured ones by 13% in the median and were mostly too high, most of all in the magnets Fe and FeSn, at 1.7 and 2.6 times the measured."}, "notes": ["BoltzTraP2 interpolated the bands from 3357 irreducible k-points. The sums over the Fermi surface are at 300 K, without spin–orbit coupling. The plasma frequency is Drude's, unscreened. All electrons are taken to have one mean free path λ, which isn't calculated. Correlations that make electrons heavier are left out."], "values": {"plasma_frequency_eV": 4.55, "rms_fermi_velocity_1e5_m_per_s": 5.04, "resistivity_times_mean_free_path_1e-16_ohm_m2": 12.7, "lowest_plasma_frequency_eV": 4.19, "highest_plasma_frequency_eV": 4.75, "resistivity_times_mean_free_path_along_best_axis_1e-16_ohm_m2": 11.7, "resistivity_times_mean_free_path_along_worst_axis_1e-16_ohm_m2": 15.0}, "structure": {"cell": {"a": 4.863, "b": 8.888, "c": 8.808}, "sites": [["La", "2a", 0, 0, 0], ["Cu", "2b", 0, 0.5, 0.2744], ["Cu", "8e", 0.2498, 0.2502, 0.2568], ["Zn", "2a", 0, 0, 0.356], ["Zn", "2a", 0, 0, 0.6523], ["Zn", "2b", 0, 0.5, 0.7358], ["Zn", "4d", 0, 0.2749, 0.5052], ["Zn", "4d", 0, 0.3534, 0.0113]], "relaxed_in": "r²SCAN", "starting_structure": "a calculated one from the Alexandria database"}, "ground_state": {"method": "r²SCAN", "program": "dft", "energy_above_hull_meV_per_atom": 52, "magnetic_order": "none"}, "notes_on_the_results": {"notes": ["The plasma frequency is 4.75 eV along b, 4.70 along c and 4.19 along a, with a root mean square of 4.55. On their own k-mesh, these sums have 0.46 states per eV and atom at the Fermi level.", "The resistivity times λ is 11.7 × 10⁻¹⁶ Ω m² along b, 11.9 along c and 15.0 along a, with a harmonic mean of 12.7."]}, "run_times": {"this_property": ["r²SCAN single point with band energies, 13 runs (13 atoms, 256 k-points): from 14 s (bands at 72 k-points) to 56 s (bands at 839 k-points) on 16 vCPUs, summing to 9.0 min.", "BoltzTraP2, band interpolation and Boltzmann transport, 4 runs (13 atoms, 7 bands): from 6 s (72 irreducible k-points) to 12 s (1,220 irreducible k-points) on 4 vCPUs (AMD EPYC), summing to 32 s.", "BoltzTraP2, band interpolation and Boltzmann transport (13 atoms, 7 bands, 3,357 irreducible k-points): 47 s on 32 vCPUs (AMD EPYC).", "Together these used 2.9 vCPU-hours."]}}